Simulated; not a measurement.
{"title": "Electromigration: the electrons' wind on Cu as it jumps into a vacancy of Cu2Al3", "method": "Plane-wave PAW DFT, at 570 eV with a Fermi–Dirac smearing of 0.1 eV and no spin–orbit coupling, in a cell of 135 sites at the cold lattice. r²SCAN relaxed this named jump's ends, from shaken starts, and its path, by a nudged elastic band of five images that also tried three routes to the side, and searched its start and top for lower electronic states. Other routes through the crystal weren't searched here. On a spline through that band, and with no further relaxation, 21 images gave self-consistent Hamiltonians on 4×4×4 k-points, which the program projected on s, p and d orbitals on 2×2×2. The highest energy is that of a parabola through the top three. The wind is from our own script, and not from that program. It sets each Hamiltonian into the infinite crystal, solves for the scattered waves at the Fermi level (broadened by 0.06 eV) to all orders, fills them as a current would with one relaxation time for all, and sums their work on the atom and its yielding neighbours. Between images it interpolates the Hamiltonians by a cubic, and takes more points of that wherever the force peaks. PBEsol, RPBE and LAK take the same path, scaled to each one's own volume of the crystal, and start from the same spin state. This is a jump in the bulk, whereas atoms in a thin line mostly move along its boundaries and faces. LAK's energies aren't given.", "our tests": "From cells of 64 sites to ones of 108 or 125, r²SCAN's K changed by 1 to 11% for the own atoms of Al, Cu and Mo, by 9 µΩ·cm (over half of a value near zero) for Rh's, and by 40% for Ni in NiAl. From about 100 sites to twice as many, it changed by 7% for that jump and by 4% for one of Al in CuAl2. Twice as many images changed it by 2% or less for Mn in Cu and Nb in Al3Nb, by 3 and 12 µΩ·cm (17% and nearly all, of values near zero) for Ir in IrAl and Rh in RhSi, and by 6 to 48% for Co in Cu, Rh, Ir, W and Co2Si, whose electronic state seems to switch on the way. A band of 11 images changed it by at most 5% in five crooked jumps, and twice the broadening raised Mo's by 11%. On unrelaxed jumps in PBEsol, a rough second route through the program's own linear response gave the force at the top within about 15% in Cu and Al and 35% in Mo. The single relaxation time is untested, and matters most where electrons and holes nearly cancel.", "lab check": "This method missed its lab check. Against 14 firmly measured effective charges times resistivities, nearly all in noble or simple metals, the main method had the wrong sign in 1 (sodium, whose cold cell distorted), and erred by a factor of 1.7 on average, with a wrong sign counted as tenfold. Against 14 less certain ones it had the wrong sign in 4, and the factor was 3.3. In transition metals its sign was wrong in 3 of 4. Most measurements include the direct force, and laboratories differ severalfold. We found none for Ru, Mo, Rh, Ir, W or a compound.", "host": {"formula": "Cu2Al3", "structure": "D513", "space group": "P-3m1 (164)", "a, b and c in r²SCAN, Å": [4.102, 4.102, 4.992]}, "jump": {"sites": "from the Cu site to another", "length, Å": 4.1, "in units of a, b and c": [1.0, 1.0, 0.0], "its path, in r²SCAN": "With its copies this jump leads only within layers. The path bends 1.8 Å off the straight line. It passes through a well 1.5 eV deep, and so is really more than one hop."}, "result": {"about": "K is the current's work over the whole jump, divided by the jump's length, the charge e and the current density. It's negative where the atom is pushed along the electrons' flow, towards the anode, and K over the metal's resistivity is the wind's part of this jump's effective charge Z*. The field's direct force isn't in it. An element's measured Z* combines all the jumps that carry it through the crystal, and a solute's also has the flow of vacancies around it.", "the wind's coefficient K, in µΩ·cm, for a current along the jump": {"r²SCAN": -87, "PBEsol": -91, "RPBE": -90, "LAK": -83}, "K with the Fermi level 0.05 eV lower and higher, in r²SCAN": [-89, -85], "direction": "As calculated, with the current along the jump, the wind pushes it along the electrons' flow in each method, and their range is 9% of their mean.", "the size of its mean force at 10 MA/cm², in r²SCAN, eV/µm": 0.087, "the highest energy over the start, with no current, eV": {"r²SCAN": 2.05, "PBEsol": 1.81, "RPBE": 1.55}, "rates": {"about": "The common logarithm of (kT/h) exp(−E/kT), per second, for this jump once the vacancy is there, with the highest energy as E. The prefactor is assumed, so it may be a power of ten or two off. In our tests, larger cells changed such barriers by up to 7%, or by up to about 2.5 powers of ten at 105 °C.", "105 °C": {"r²SCAN": -14.4, "PBEsol": -11.2, "RPBE": -7.8}, "400 °C": {"r²SCAN": -2.2, "PBEsol": -0.4, "RPBE": 1.5}}}, "along the path, in r²SCAN": {"the atom's progress along the jump at each image, Å": [0.02, 0.21, 0.41, 0.62, 0.84, 1.07, 1.31, 1.55, 1.76, 1.94, 2.11, 2.26, 2.42, 2.59, 2.79, 3.04, 3.3, 3.55, 3.76, 3.93, 4.09], "energy at each image, eV": [0.0, 0.18, 0.59, 1.08, 1.57, 1.95, 2.03, 1.69, 1.14, 0.66, 0.49, 0.66, 1.14, 1.72, 2.02, 1.91, 1.48, 0.94, 0.46, 0.13, 0.0], "K in each stretch between images, µΩ·cm": [-24, -57, -98, -131, -152, -145, -77, -22, -48, -100, -108, -52, -4, -77, -144, -141, -114, -82, -50, -28], "its nearest atoms in r²SCAN, Å": {"at the start": ["1 Al at 2.45", "3 Al at 2.51", "1 Al at 2.54", "1 Al at 2.55", "1 Al at 2.56", "1 Al at 2.57", "2 Cu at 2.82", "1 Cu at 2.87"], "at the top": ["1 Al at 2.29", "1 Al at 2.33", "1 Al at 2.36", "1 Al at 2.40", "1 Cu at 2.71"]}, "the whole defect's resistivity, µΩ·cm per at.%": {"by our script, with Ziman's formula, along the jump": {"at the start": 4.12, "at the middle image": 12.8}, "at the start, as a mean over directions": {"by that formula": 4.26, "by the program's own solver, in r²SCAN": 3.92}}}, "series": ["The electrons' wind on the host atoms in conductors for wiring"], "structures, in r²SCAN": {"crystal": {"primitive vectors, Å": [[4.1021, 0.0, 0.0], [-2.051, 3.5525, 0.0], [0.0, 0.0, 4.9923]], "atoms, Å": ["Al 0 0 0", "Al 0 2.3683 1.7487", "Al 2.051 1.1842 3.2436", "Cu 0 2.3683 4.1957", "Cu 2.051 1.1842 0.7966"], "supercell, in primitive vectors": [[0, 3, 0], [-3, -3, 0], [1, -1, 3]]}, "the jump's two sites, Å": [[0.0, 2.3683, 4.1957], [2.051, 5.9209, 4.1957]], "the atom and its nearest at the start, from its first site": ["Cu 0.017 0.015 0.009", "Al -0.002 0.003 -2.444", "Al -2.055 1.181 0.8", "Al 2.053 1.307 0.724", "Al 0.002 -2.368 0.809", "Al -0.001 0.001 2.547", "Al 2.051 -1.18 -0.952", "Al 0.03 2.389 -0.94", "Al -2.047 -1.183 -0.944", "Cu 2.052 -1.144 1.573", "Cu -0.011 2.358 1.586", "Cu -2.052 -1.186 1.599", "Cu 4.088 0.013 0.009", "Cu -2.033 3.564 0.01", "Cu 2.051 -3.549 -0.004", "Cu -4.101 0.003 -0.003", "Cu 0.011 2.372 -3.388", "Cu -2.052 -3.569 0.01", "Cu 2.052 -1.184 -3.396", "Cu -2.05 -1.186 -3.398"], "the atom and its nearest at the top, from its first site": ["Cu 2.143 2.044 -0.549", "Al 2 1.026 1.495", "Al 4.393 2.421 -1.039", "Al -0.17 2.283 -0.972", "Al 2.056 3.59 -2.388", "Cu 3.988 0.137 0.017", "Cu 4.077 2.335 1.553", "Cu -0.007 2.349 1.566", "Al 1.936 -1.006 -0.873", "Al 2.046 3.604 2.441", "Al 4.071 0.022 -2.441", "Al 4.009 4.666 0.707", "Al -0.046 -0.003 -2.387", "Cu 4.147 2.395 -3.456", "Al 0.104 4.679 0.712", "Cu -0.022 2.372 -3.428", "Al 2.06 1.204 -4.215", "Al 2.034 5.944 -0.94", "Cu 2.037 -1.322 1.641", "Cu 2.026 -1.135 -3.363", "Al 4.182 -0.087 2.58"]}, "run_times": ["r²SCAN relaxation of the perfect crystal (5 atoms): 18 s on 8 vCPUs (AMD EPYC).", "r²SCAN relaxations and nudged elastic band in the DFT code, in which at least one calculation stopped for want of memory (134 atoms): 6,734 s on 16 vCPUs (Intel Xeon).", "r²SCAN relaxations and nudged elastic band in the DFT code (134 atoms): 180 s on one H100.", "r²SCAN single points along a jump, with their models in local orbitals, in the DFT code (134 atoms): 23,353 s on 32 vCPUs (Intel Xeon).", "PBEsol stresses of the perfect crystal, for its volume, in the DFT code (5 atoms): 31 s on 8 vCPUs (AMD EPYC).", "PBEsol single points along a jump, with their models in local orbitals, in the DFT code (134 atoms): 5,842 s on 32 vCPUs (AMD EPYC).", "RPBE stresses of the perfect crystal, for its volume, in the DFT code (5 atoms): 31 s on 8 vCPUs (AMD EPYC).", "RPBE single points along a jump, with their models in local orbitals, in the DFT code (134 atoms): 6,917 s on 32 vCPUs (AMD EPYC).", "LAK stresses of the perfect crystal, for its volume, in the DFT code (5 atoms): 39 s on 8 vCPUs (AMD EPYC).", "LAK single points along a jump, with their models in local orbitals, in the DFT code (134 atoms): 8,879 s on 32 vCPUs (AMD EPYC).", "r²SCAN residual resistivity in the DFT code (134 atoms): 1,292 s on 16 vCPUs (Intel Xeon)."]}